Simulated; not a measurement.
{"formula": "SrMgB2O5", "space_group": "P2_1/c", "property": "point defect", "of": {"defect": "Si on B's site", "site": ["B", "4e", 0.3558, 0.6334, 0.1172]}, "method": {"name": "r²SCAN supercell at one k-point, searched from several starting structures in PBEsol, corrected for its size, and set against HSE06's band edges", "program": "VASP 6.6.1, with our DFT code for the band edges and the permittivity, and pydefect 0.10.1 for the correction"}, "notes": ["Charges from +1 to −1 were calculated, in a supercell of 144 atoms whose images lie 12.4 Å apart. There, at one mean-value k-point, away from Γ, VASP relaxed eleven defect structures with PBEsol, and then, with r²SCAN, the best at each charge that the defect held. A relaxation stops, often at its first step in the second functional, once it is predicted to gain under 4 meV more in the first or 8 meV in the second, and that gain is counted. One that runs out of steps may have up to 50 meV left. The size correction (after Kumagai and Oba) uses a static permittivity of 6.9 to 9.0 by axis. Of two sites it is on the one that is lowest at a charge of +1, by 0.25 eV in PBEsol. Its other charges were started only there, and on another site its levels may differ.", "The remaining notes are on the crystal's structure and ground state.", "The gap in r²SCAN is typically 20 to 30% too narrow, by our tests."], "caution": "Some of these results are doubtful; see the notes after them.", "structure": {"cell": {"a": 6.466, "b": 5.333, "c": 12.036, "beta": 102.59}, "sites": [["Sr", "4e", 0.1852, 0.1097, 0.1905], ["Mg", "4e", 0.347, 0.5857, 0.3945], ["B", "4e", 0.183, 0.0904, 0.4325], ["B", "4e", 0.3558, 0.6334, 0.1172], ["O", "4e", 0.1281, 0.1817, 0.8845], ["O", "4e", 0.1514, 0.6226, 0.8699], ["O", "4e", 0.2849, 0.082, 0.5493], ["O", "4e", 0.3774, 0.6036, 0.2303], ["O", "4e", 0.3978, 0.6493, 0.5666]], "relaxed_in": "r²SCAN", "starting_structure": "a calculated one from the Materials Project"}, "values": {"host_band_gap_eV": 6.62, "stable_charges": [1, -1], "transition_levels": [{"charges": "+1/-1", "above_valence_band_eV": 4.52, "below_conduction_band_eV": 2.1}], "formation_energy_with_fermi_level_at_valence_band_top_eV": {"+1": -2.44, "0": 2.42, "-1": 6.59}, "formation_energy_with_fermi_level_in_mid_gap_eV": 0.87, "growth_for_these_energies": {"favours_the_defect": "most", "chemical_potentials_from_elements_at_0_K_eV": {"Si": -0.7, "B": -0.17}, "in_equilibrium_with": ["solid Mg₂B₂O₅ from the Materials Project", "solid SrB₄O₇ from the Materials Project", "solid Sr₂Mg(BO₃)₂ from the Materials Project", "solid SrB₆ from the Materials Project", "solid Sr₃Si₂B₆O₁₆ (structure by analogy)"]}, "capture_of_a_carrier": {"charge_before": -1, "captures": "hole", "zero_phonon_line_eV": 4.18, "relaxation_energy_eV": 1.89, "mean_phonon_energy_meV": 81, "huang_rhys_factor": 23.2, "classical_barrier_to_nonradiative_capture_eV": 0.69, "emission_peak_if_radiative_eV": 2.29, "emission_width_at_300_K_eV": 0.96}}, "ground_state": {"method": "r²SCAN", "program": "our DFT code", "energy_above_hull_meV_per_atom": 0, "magnetic_order": "none"}, "notes_on_the_results": {"notes": ["Aligned by the mean electrostatic potential, HSE06's valence-band top lies 0.85 eV below r²SCAN's, and its conduction-band bottom 0.26 eV above r²SCAN's, whose gap is 5.51 eV with the supercell's settings. Unless it is said below, a deep level stays put while those edges move, so its depth changes by that edge's shift.", "The level (+1/−1) takes more than one electron at once (negative U), and there the charge 0 lies 0.34 eV higher.", "At a charge of +1, it has 4 O at 1.58 to 1.70 Å, where B had 3 O at 1.35 to 1.43 Å, and lies 0.6 Å off the site, and one O atom has moved 1.1 Å towards the defect's site. At a charge of −1, it has 3 O at 1.62 to 1.69 Å, where B had 3 O at 1.35 to 1.43 Å, and lies 0.5 Å off the site.", "At a charge of −1 the defect can capture a hole from the valence-band top, which frees 4.18 eV. The atoms then move, by 3.4 amu^½ Å in mass-weighted distance, and give 1.89 eV to phonons, so the emission peaks at 2.29 eV. Of that relaxation, 0.37 eV is the correction for the cell's size, mostly for the ions' polarisation beyond it. The motion and its forces are only those within the cell. By the forces that set off that motion, the phonons' mean energy is 81 meV, and so the Huang–Rhys factor is 23. That makes the band 0.92 eV wide at half its height in the cold, and 0.96 eV at 300 K. The two states' parabolas cross 0.69 eV up, which is the classical barrier to capture without light. Any error in HSE06's gap passes into these energies. This capture is at the level (0/−1), 4.18 eV above the valence-band top and 2.45 eV below the conduction-band bottom. That isn't among the levels above, since the state at a charge of 0 misses being stable by 0.34 eV where it comes nearest. In that state, with one unpaired electron and 39% of the atoms' spin on one Si, it has 3 O at 1.58 to 1.65 Å, where B had 3 O at 1.35 to 1.43 Å, and lies 0.3 Å off the site. Stiff modes rule the phonons' mean energy, so the Huang–Rhys factor is a lower bound. The hole is taken from its band's edge, though by this method it first traps itself in this crystal, by 1.12 eV, which would lower the zero-phonon line by as much. In our tests in GaN, this method's emission peaks were 0.15 to 0.9 eV too low.", "O₂ is taken as no richer than at 1000 K and 1 bar, and all else is at 0 K. With the Fermi level less than 2.44 eV above the valence-band top, or less than 0.03 eV below the conduction-band bottom, its energy is below zero, so it would form until it had pushed the Fermi level back.", "Only the nearest neighbours are listed, so longer bonds may be left out. HSE06 often makes so wide a gap too narrow, by a few tenths of an eV or, in the widest, by over 2 eV, so levels may lie further from one edge or both than is given, and one just inside the true gap may be missed. The edges' error also passes into the formation energies of charged states, and of those with a shallow or localised carrier."], "on_the_method": {"known_error": "Twenty donors' levels were 0.15 eV from measured ones on average, but the seven deeper than 0.1 eV were 0.4 off and the worst 1.4; formation energies were 0.5 eV off for Schottky and Frenkel pairs, nearly all in halides, and a like calculation of neutral oxygen vacancies was 0.8 eV off."}}, "run_times": {"this_property": ["Our DFT code, r²SCAN single point (36 atoms, 24 k-points): 11 s on 4 vCPUs (AMD EPYC).", "Our DFT code, HSE06 single point with band energies (36 atoms, 12 k-points, bands at 2 k-points): 89 s on 16 vCPUs (AMD EPYC).", "Our DFT code, r²SCAN single point with band energies (36 atoms, 60 k-points, bands at 4 k-points): 10 s on 16 vCPUs (AMD EPYC).", "Our DFT code, r²SCAN DFPT Γ-point phonons, permittivity and Born charges with their ground state (36 atoms, 24 k-points, further k-points of its own for the field's response): 1.8 min on 16 vCPUs (AMD EPYC).", "pydefect, finite-size charge corrections, 11 runs: 2 to 3 s each on 4 vCPUs, summing to 29 s.", "Its runs, timed or not, include those on the perfect crystal, and any on an element, but not those behind its hull of competing phases."]}}